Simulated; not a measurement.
{"formula": "PrInO3", "space_group": "Pnma", "property": "large polarons", "method": {"name": "r²SCAN, by Fröhlich's model and Feynman's solution of it, from the band masses, the Born charges and the vibrations at Γ", "program": "our DFT code", "known_error": "In our tests on six simple semiconductors and halides, the electrons' coupling lay within 20% of the value that follows from measurements in five (listed by Devreese, arXiv:cond-mat/0004497) and was half of it in CuCl (whose measured phonon we took from memory), and holes, edges of d or f bands and compounds of Pb, Bi or Po weren't tested; none of those tests used our PAW files with 4f in the core."}, "notes": ["Spin–orbit coupling is left out. Where an edge is made of the levels of In, other than s levels, it can change that carrier's mass severalfold, and the other values change with the mass.", "With 4f held in the core, the band edges are those of the other electrons, and the real crystal may have a 4f level between them.", "Masses are in electron masses, at the polar phonons' energy from each band edge, and α is the Fröhlich coupling. The model leaves out short-range forces, which can trap a carrier whatever its α.", "Here k is in the reciprocal vectors of the cell that is given.", "The remaining notes are on the crystal's structure and ground state.", "Pr is calculated as trivalent, with its 4f electrons held in the core, so their moment and levels are left out. Its PAW file is pslibrary's, regenerated with an added f projector that was set by agreement with VASP.", "Pr's filled 4f level can really lie above the anions' bands, and narrow the gap greatly.", "The gap in r²SCAN is usually too narrow, unless a real 4f level lies inside it."], "caution": "The crystal's structure or ground state is in some doubt; see the notes after the results.", "structure": {"cell": {"a": 5.958, "b": 8.205, "c": 5.676}, "sites": [["Pr", "4c", 0.0606, 0.25, 0.4812], ["In", "4a", 0, 0, 0], ["O", "4c", 0.4526, 0.25, 0.6182], ["O", "8d", 0.1971, 0.5618, 0.6945]], "relaxed_in": "r²SCAN", "starting_structure": "a calculated one from the Materials Project"}, "values": {"electron_frohlich_coupling": 1.74, "electron_polaron_binding_meV": 105, "electron_polaron_mass_m_e": 0.57, "hole_frohlich_coupling": 3.12, "hole_polaron_binding_meV": 191, "hole_polaron_mass_m_e": 2.5, "mean_longitudinal_polar_phonon_meV": 59}, "ground_state": {"method": "r²SCAN", "program": "our DFT code", "energy_above_hull_meV_per_atom": 0, "magnetic_order_without_4f_moments": "none"}, "notes_on_the_results": {"notes": ["ε∞ is 4.43 and ε₀ is 20.2, and 1/ε∞ − 1/ε₀, as a mean over directions, is 0.176. The longitudinal polar modes that screen most lie between 32 and 76 meV.", "Electrons, at Γ: the conductivity mass is 0.41, and α uses ⟨√m⟩² = 0.41. Summed over the polar modes, α is 1.74, and with a mean phonon of 59 meV the length √(ħ/2mω) is 12.5 Å. The polaron is bound by 105 meV, and its mass is 0.57.", "Holes, at Γ: the conductivity mass is 1.1, and α uses ⟨√m⟩² = 1.3. Summed over the polar modes, α is 3.12, and with a mean phonon of 59 meV the length √(ħ/2mω) is 7.1 Å. The polaron is bound by 191 meV, and its mass is 2.5. With the band's anisotropy, the coupling is taken to add to the polaron's mass as α = 3.66 would in a round band. By direction and band, the masses run from about 0.59 to 3.8 or more, so one mass stands for them only roughly. Another valley at the zone-boundary point k = (0.5, 0, 0.5), 0.11 eV further from the gap, is left out.", "The remaining notes are on the crystal's structure and ground state.", "Learned potentials relaxed some other structures of this formula and put them higher, and DFT didn't calculate them, so one may still be lower."]}, "run_times": {"this_property": ["Our DFT code, r²SCAN DFPT Γ-point phonons, permittivity and Born charges with their ground state (20 atoms, 36 k-points, 144-point k-mesh for the field's response in a reduced basis): 27 min on 4 vCPUs (Intel Xeon 6975P-C).", "Our DFT code, r²SCAN single point with band energies (20 atoms, 36 k-points, bands at 56 k-points): 10 s on 16 vCPUs (AMD EPYC).", "Our DFT code, r²SCAN single point with band energies, 3 runs (20 atoms, 36 k-points): from 14 s (bands at 4 k-points) to 15 s (bands at 14 k-points) on 4 vCPUs (AMD EPYC), summing to 43 s.", "Together these used 1.9 vCPU-hours."]}}